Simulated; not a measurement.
{"material": "Fddd TiGe₂(010) on Pm-3m TmTl(111)", "family": "joints between two conductors", "design": {"substrate": "TmTl", "film": "TiGe2", "fit": 1}, "method": "One abrupt interface between two stoichiometric slabs in vacuum, at 0 K, with the film strained to the substrate. Each crystal was relaxed beforehand in r²SCAN+rVV10 in VASP. The learned potential PET-MAD ranked its faces and endings, and with D3 chose the arrangement, and but for a ferromagnet set the film's thinning and inner displacements and each slab's far face, which DFT holds as they are. r²SCAN+rVV10 in our DFT code (PAW, 480 eV, dipole correction) relaxed up to 6 Å on each side of the interface, and the same atoms of each slab alone, for up to three pairs of endings. The values are those of the pair with the highest work of separation less what its two cuts cost in the potential.", "check_against_measurements": {"summary": "The works were compared with published values for 30 pairs. The 6 pairs of solid elements, whose values rest on estimated surface energies, were 0.27 J/m² off (root mean square), but the 24 of a metal on a carbide, nitride or boride, mostly measured as liquid drops and then raised by 28% (the median by which the solid metals' calculated surface energies exceed their liquids' measured surface tensions), were 1.3 J/m² too high on average, and their differences hardly beat predicting none (1.15 against 1.26 J/m²). The work functions of 41 faces, nearly all of elements, were 0.31 eV off, and 0.11 eV too low on average. Works between other compounds, and the distance, are unchecked. About a fifth of the library was added after this comparison: most of its magnets, ordered alloys and semimetals, every crystal of over 24 atoms, and those with Pr, Nd or a noble gas.", "properties": {"work of separation": {"bar": "missed, with an error in a change of 1.18 J/m², against a bar of 0.45 and 1.44 for predicting no change", "least_change_taken_as_resolved": "1.45 J/m²"}, "contact potential": {"bar": "missed, with an error in a change of 0.41 eV, against a bar of 0.30 and 0.82 for predicting no change", "least_change_taken_as_resolved": "0.45 eV"}}}, "known_limit": "Where our DFT code holds a lanthanide's 4f shell in the core, it uses pslibrary's PAW files with an added f projector. That projector was set by agreement with VASP, so a repeat in VASP isn't wholly independent. Where a line on other endings gives only their values, their warnings weren't printed. Such an ending may have a field, charge in its bands, next to no gap or rearranged atoms, as about half of those in a test of junctions did.", "warnings": ["The 4f electrons of Tm are held in the core, as for a trivalent atom.", "Nothing tests whether the two crystals would react, or whether this interface could be grown. Other faces, endings or oxygen contents can give very different values."], "substrate": {"formula": "TmTl", "space_group": "Pm-3m", "lattice_lengths_A": [3.707, 3.707, 3.707], "face": "(111)", "cells_in_the_ending": 1, "outer_planes_before_relaxing": "Tm, Tl at 1.1 Å, Tm at 2.1 Å", "bare_work_function_eV": 3.07}, "film": {"formula": "TiGe2", "space_group": "Fddd", "lattice_lengths_A": [5.016, 8.589, 8.74], "face": "(010)", "cells_in_the_ending": 1, "outer_planes_before_relaxing": "Ge, Ti at 0.7 Å, Ge at 1.4 Å, Ge at 2.1 Å", "bare_work_function_eV": 4.62}, "fit": "1 cell of TiGe₂(010) on 1 of TmTl(111), with [10-1] along [10-1], in 23.8 Å² and 30 atoms; the film is strained by +4.5% and +3.9% in the plane and −1.6% along its normal", "values": {"work_of_separation_J_per_m2": 2.72, "shortest_distance_across_A": 2.79, "contact_potential_eV": 1.55}, "standard_errors": {}, "definitions": {"work_of_separation_J_per_m2": "The energy to part the interface into two relaxed slabs, with the film still strained.", "shortest_distance_across_A": "The shortest distance between an atom of the substrate and one of the film.", "contact_potential_eV": "The film's work function less the substrate's, on the bare faces that join."}, "search": ["the learned potential PET-MAD, with D3's dispersion, relaxed 32 placings of 2 pairs of endings, and has a work of separation of 2.61 J/m² for this one", "TmTl ends, before relaxing and in one cell of its face, in Tm, Tl at 1.1 Å, Tm at 2.1 Å", "TiGe₂ ends, before relaxing and in one cell of its face, in Ge, Ti at 0.7 Å, Ge at 1.4 Å, Ge at 2.1 Å", "the potential has no spin, and was given Y in place of Tm"], "other_endings": ["in the same DFT with TmTl ending in Tl, Tm at 1.1 Å, Tl at 2.1 Å, which ranks 0.83 J/m² behind: contact potential +0.37 eV and work of separation 1.89 J/m²"], "bonding": "shortest distance across 2.79 Å (Ge–Tm, the film's atom first); contacts within 1.17 times their covalent radii and 0.7 Å of both atoms' shortest: Ge–Tm 25.2 per nm² at 2.79–3.42 Å, Ti–Tl 4.2 per nm² at 2.92 Å, Ti–Tm 8.4 per nm² at 3.12–3.46 Å", "structure": {"cell_A": [[5.243, 0.0, 0.0], [-2.621, 4.541, 0.0], [0.0, 0.0, 38.4]], "symbols": "Tl Tm Tl Tm Tl Tm Tl Tm Tl Tm Tl Tm Ge Ti Ge Ge Ti Ge Ge Ti Ge Ge Ti Ge Ge Ti Ge Ge Ti Ge", "substrate_atoms": 12, "positions_from_the_learned_potential_A": [[0.0, 3.03, 6.97], [2.62, 1.52, 7.92], [5.24, 0.0, 8.82], [-0.0, 3.03, 10.17], [2.62, 1.52, 11.24], [-0.0, 0.0, 12.37], [0.0, 3.03, 13.44], [2.63, 1.52, 14.51], [0.01, 0.01, 15.64], [0.04, 3.04, 16.81], [2.68, 1.57, 17.65], [0.13, 0.01, 19.02], [3.12, 1.46, 31.43], [-0.83, 3.74, 30.75], [1.79, 3.73, 30.34], [0.47, 1.46, 29.72], [3.09, 1.46, 28.77], [-0.84, 3.73, 28.07], [1.78, 3.74, 27.51], [0.47, 1.46, 26.8], [3.09, 1.46, 26.06], [-0.84, 3.74, 25.33], [1.78, 3.75, 24.61], [0.48, 1.46, 24.05], [3.1, 1.47, 23.3], [-0.82, 3.75, 22.45], [1.81, 3.71, 21.76], [0.47, 1.46, 21.44], [3.09, 1.53, 20.57], [0.01, 3.38, 19.75]], "relaxed_positions_A": [[0.0, 3.03, 6.97], [2.62, 1.52, 7.92], [5.24, 0.0, 8.82], [-0.0, 3.03, 10.17], [2.62, 1.52, 11.24], [0.0, 0.0, 12.37], [0.0, 3.03, 13.44], [2.61, 1.51, 14.47], [0.0, -0.01, 15.59], [0.02, 3.03, 16.69], [2.64, 1.57, 17.59], [0.07, 0.02, 18.91], [3.13, 1.46, 31.4], [-0.82, 3.74, 30.72], [1.8, 3.73, 30.32], [0.48, 1.46, 29.7], [3.1, 1.46, 28.75], [-0.83, 3.73, 28.05], [1.79, 3.73, 27.49], [0.48, 1.46, 26.78], [3.1, 1.46, 26.03], [-0.83, 3.73, 25.3], [1.79, 3.74, 24.51], [0.47, 1.47, 23.93], [3.09, 1.46, 23.19], [-0.8, 3.7, 22.35], [1.81, 3.72, 21.65], [0.47, 1.47, 21.26], [3.06, 1.5, 20.48], [-0.06, 3.37, 19.55]], "largest_force_eV_per_A": 0.035}, "run_times": ["structure search with the learned potential PET-MAD and D3 (30 atoms): 95 s on 16 vCPUs (AMD EPYC).", "r²SCAN+rVV10 relaxation of a slab in our DFT code, 5 runs (12 to 30 atoms): 22 to 160 s each on 16 vCPUs (AMD EPYC, Intel Xeon).", "r²SCAN+rVV10 single point of a slab in our DFT code, 5 runs (12 to 30 atoms): 23 to 74 s each on 16 vCPUs (AMD EPYC, Intel Xeon)."]}